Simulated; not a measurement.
{"formula": "Sc2IrSi", "space_group": "Amm2", "property": "electric field gradients and quadrupole couplings", "method": {"name": "r²SCAN", "program": "dft", "known_error": "These runs use's own PAW data, which differ from the ground state's."}, "notes": ["The gradients are for atoms at rest. Vzz is the tensor's principal value of largest size. A coupling is the size of eQVzz/h, for the isotope's tabulated quadrupole moment Q (Stone, IAEA, INDC(NDS)-0833, 2021). A site's number counts its element's sites in the structure's order.", "Spin–orbit coupling is left out, which can move the gradients at and beside Ir. In our tests it moved some heavy elements' by next to nothing, and Bi's in Bi₂Se₃ by over half."], "caution": "Some of these results are doubtful; see the notes after them.", "structure": {"cell": {"a": 3.755, "b": 3.92, "c": 10.072}, "sites": [["Sc", "2a", 0, 0, 0], ["Sc", "2b", 0.5, 0, 0.2857], ["Ir", "2a", 0, 0, 0.7242], ["Si", "2b", 0.5, 0, 0.5724]], "relaxed_in": "r²SCAN", "starting_structure": "a guess, made by putting other elements into a known structure and scaling its cell"}, "values": {"sites": {"Sc1": {"Vzz_1e21_V_per_m2": -2.32, "asymmetry": 0.15, "isotope": "45Sc", "quadrupole_coupling_size_MHz": 12.4, "highest_NQR_line_MHz": 2.64}, "Sc2": {"Vzz_1e21_V_per_m2": -2.27, "asymmetry": 0.77, "isotope": "45Sc", "quadrupole_coupling_size_MHz": 12.1, "highest_NQR_line_MHz": 2.42}, "Ir": {"Vzz_1e21_V_per_m2": -21.1, "asymmetry": 0.76, "Vzz_axis": "along c", "isotope": "191Ir", "quadrupole_coupling_size_MHz": 417, "highest_NQR_line_MHz": 228}, "Si": {"Vzz_1e21_V_per_m2": 0.35, "asymmetry": 0.38}}}, "ground_state": {"method": "r²SCAN", "program": "dft", "energy_above_hull_meV_per_atom": 109, "magnetic_order": "none"}, "notes_on_the_results": {"notes": ["By Löwdin's projections in the DFT code, Ir's d orbitals hold 8.17 electrons, and dxy + dx²−y² − (dxz + dyz)/2 − dz² is +0.09, with z along the axis of Vzz. These counts move charge from anions to cations, so they compare only between sites with like neighbours, and to about 0.03 electron. A positive imbalance makes Vzz more positive, but uneven p orbitals, which aren't counted, often outweigh it.", "The gradient at Ir is less sure than the known error says.", "At Sc1, Sc2 and Si, a coarser mesh of k-points may change the gradient by up to a quarter, or by 0.04 × 10²¹ V/m² where it is small."]}, "run_times": {"this_property": ["r²SCAN single point with electric field gradients (4 atoms, 13,440 k-points): 3.4 min on 4 vCPUs (Intel Xeon).", "r²SCAN single point with electric field gradients on a coarser k-mesh as a check (4 atoms, 5,400 k-points): 1.9 min on 4 vCPUs (Intel Xeon).", "r²SCAN single point (4 atoms, 2,880 k-points): 39 s on 4 vCPUs (AMD EPYC).", "Together these used 24 vCPU-minutes."]}}